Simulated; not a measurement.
{"material": "amorphous Al₀.₆Ti₀.₄O₁.₇ on 4H-SiC", "family": "amorphous insulators on GaN and silicon carbide", "design": {"channel": "4H-SiC", "host": "Al", "guest": "Ti", "share": 0.4, "nitrogen": 0}, "what": "one periodic stack of amorphous Al₀.₆Ti₀.₄O₁.₇ and 4H-SiC(0001), with two interfaces", "formula": "Al24Ti16C120H24O80Si120", "method": "Quenched from the melt with the learned potential PET-MAD, and partly relaxed in r²SCAN with the channel's inner planes held. The barriers use this stack's line-up, HSE06 edges for the channel, and dielectric-dependent PBE0 edges for the vibrating glass. The channel is two mirrored halves, whose backs are capped with hydrogen and face each other across a gap.", "check_against_measurements": {"summary": "Barriers for holes were compared with 18 photoemission values from three groups, mostly of simple oxides on GaN. A change of insulator within one group's values was 0.63 eV off, against 1.03 eV for predicting no change, but among the metal oxides alone it was hardly better than predicting no change. Barriers for electrons failed the same check (1.6 eV off, no better than no change), and oxynitrides, the interface's own dipole and the other properties are unchecked.", "properties": {"barrier for holes": {"bar": "missed, with an error in a change of 0.63 eV, where 0.5 was allowed and predicting no change gives 1.03", "least_change_taken_as_resolved": "0.65 eV"}}, "failed": {"barrier for electrons": "an error in a change of 1.63 eV, against a bar of 0.50 and 1.60 for predicting no change"}}, "known_limit": "Against 12 measured cases on GaN and SiC, ten of this method's conduction edges were within about 0.8 eV, as often high as low. MgO's was about 3 eV too low, and that of an oxide of Al and Ti 1.5 eV too high. So a change in the barrier for electrons between insulators was no better than predicting none.", "caveats": ["By our own rule, a cell is partly crystallised if its cations' strongest Bragg peak is over half a perfect crystal's. Glassy ones have 0.15 to 0.4 of it, and some lie between.", "The hybrid's gaps of these glasses can miss those of real films by about 2 eV either way. Silica's is 9.9 eV against a measured 8.9 (Afanas'ev and Stesmans, 2000), and MgO's barriers on GaN are 2.3 eV for holes and 0.1 for electrons, against a measured 1.2 and 2.8 (Supardan and colleagues, 2019)."], "why_null": "On GaN, this method put the conduction edge about 3 eV too low for MgO, and 1.5 eV too high for an oxide of Al and Ti, so it gives no barrier for electrons for insulators like those.", "against_photoemission": "This very pair wasn't compared. In the check's Al₂O₃ on 4H-SiC, the insulator's conduction edge over the channel's valence edge is 0.82 eV below one group's measured value, and the barrier for holes is 0.71 eV above one group's measured value. This design may miss by another amount.", "quench_ps": 13.8, "partly_crystallised": false, "strongest_bragg_peak_of_the_cations": 0.255, "barriers_ev": {"electrons": null, "holes": 2.162}, "r2scan_gap_at_one_k_point_ev": 1.876, "largest_force_left_ev_angstrom": 0.084, "structure_from_learned_potential": {"lattice_angstrom": [[9.228, 5.328, 0.0], [-9.228, 5.328, 0.0], [0.0, 0.0, 44.542]], "sites_fractional": [["Si", 0.0063, 0.5078, 0.616], ["Si", 0.1726, 0.8359, 0.6151], ["Si", 0.0078, 0.009, 0.6179], ["Si", 0.1777, 0.3378, 0.6156], ["Si", 0.3369, 0.6712, 0.6136], ["Si", 0.3355, 0.1696, 0.6141], ["Si", 0.505, 0.5061, 0.6139], ["Si", 0.6734, 0.836, 0.6155], ["Si", 0.5076, 0.0096, 0.6142], ["Si", 0.6758, 0.3373, 0.6168], ["Si", 0.8351, 0.6675, 0.6153], ["Si", 0.8351, 0.1697, 0.617], ["C", 0.1703, 0.6703, 0.6003], ["C", 0.337, 0.0032, 0.6006], ["C", 0.1707, 0.1705, 0.6005], ["C", 0.3384, 0.5049, 0.6001], ["C", 0.5063, 0.8391, 0.602], ["C", 0.5062, 0.3372, 0.6025], ["C", 0.6717, 0.6702, 0.6003], ["C", 0.8387, 0.0039, 0.6025], ["C", 0.6726, 0.1729, 0.6004], ["C", 0.8383, 0.5032, 0.6014], ["C", 0.0037, 0.8373, 0.6032], ["C", 0.0066, 0.3381, 0.6035], ["Si", 0.1667, 0.6669, 0.5584], ["Si", 0.3336, 0.0004, 0.5585], ["Si", 0.1667, 0.167, 0.5586], ["Si", 0.3337, 0.5003, 0.5582], ["Si", 0.5015, 0.8345, 0.5589], ["Si", 0.5014, 0.3338, 0.5592], ["Si", 0.6677, 0.6674, 0.5584], ["Si", 0.8345, 0.0008, 0.5595], ["Si", 0.6678, 0.1681, 0.5586], ["Si", 0.8339, 0.5001, 0.5589], ["Si", 0.0004, 0.8343, 0.5596], ["Si", 0.001, 0.3341, 0.5598], ["C", 0.1667, 0.5, 0.5447], ["C", 0.3333, 0.8333, 0.5447], ["C", 0.1667, 1.0, 0.5447], ["C", 0.3333, 0.3333, 0.5447], ["C", 0.5, 0.6667, 0.5447], ["C", 0.5, 0.1667, 0.5447], ["C", 0.6667, 0.5, 0.5447], ["C", 0.8333, 0.8333, 0.5447], ["C", 0.6667, 1.0, 0.5447], ["C", 0.8333, 0.3333, 0.5447], ["C", 0.0, 0.6667, 0.5447], ["C", 0.0, 0.1667, 0.5447], ["Si", 0.1667, 0.5, 0.5022], ["Si", 0.3333, 0.8333, 0.5022], ["Si", 0.1667, 1.0, 0.5022], ["Si", 0.3333, 0.3333, 0.5022], ["Si", 0.5, 0.6667, 0.5022], ["Si", 0.5, 0.1667, 0.5022], ["Si", 0.6667, 0.5, 0.5022], ["Si", 0.8333, 0.8333, 0.5022], ["Si", 0.6667, 1.0, 0.5022], ["Si", 0.8333, 0.3333, 0.5022], ["Si", 0.0, 0.6667, 0.5022], ["Si", 0.0, 0.1667, 0.5022], ["C", 0.1667, 0.6667, 0.488], ["C", 0.3333, 0.0, 0.488], ["C", 0.1667, 0.1667, 0.488], ["C", 0.3333, 0.5, 0.488], ["C", 0.5, 0.8333, 0.488], ["C", 0.5, 0.3333, 0.488], ["C", 0.6667, 0.6667, 0.488], ["C", 0.8333, 0.0, 0.488], ["C", 0.6667, 0.1667, 0.488], ["C", 0.8333, 0.5, 0.488], ["C", 0.0, 0.8333, 0.488], ["C", 0.0, 0.3333, 0.488], ["Si", 0.1667, 0.6667, 0.4456], ["Si", 0.3333, 0.0, 0.4456], ["Si", 0.1667, 0.1667, 0.4456], ["Si", 0.3333, 0.5, 0.4456], ["Si", 0.5, 0.8333, 0.4456], ["Si", 0.5, 0.3333, 0.4456], ["Si", 0.6667, 0.6667, 0.4456], ["Si", 0.8333, 0.0, 0.4456], ["Si", 0.6667, 0.1667, 0.4456], ["Si", 0.8333, 0.5, 0.4456], ["Si", 0.0, 0.8333, 0.4456], ["Si", 0.0, 0.3333, 0.4456], ["C", 1.0, 0.5, 0.4316], ["C", 0.1667, 0.8333, 0.4316], ["C", 0.0, 0.0, 0.4316], ["C", 0.1667, 0.3333, 0.4316], ["C", 0.3333, 0.6667, 0.4316], ["C", 0.3333, 0.1667, 0.4316], ["C", 0.5, 0.5, 0.4316], ["C", 0.6667, 0.8333, 0.4316], ["C", 0.5, 1.0, 0.4316], ["C", 0.6667, 0.3333, 0.4316], ["C", 0.8333, 0.6667, 0.4316], ["C", 0.8333, 0.1667, 0.4316], ["Si", 1.0, 0.5, 0.3891], ["Si", 0.1667, 0.8333, 0.3891], ["Si", 0.0, 0.0, 0.3891], ["Si", 0.1667, 0.3333, 0.3891], ["Si", 0.3333, 0.6667, 0.3891], ["Si", 0.3333, 0.1667, 0.3891], ["Si", 0.5, 0.5, 0.3891], ["Si", 0.6667, 0.8333, 0.3891], ["Si", 0.5, 1.0, 0.3891], ["Si", 0.6667, 0.3333, 0.3891], ["Si", 0.8333, 0.6667, 0.3891], ["Si", 0.8333, 0.1667, 0.3891], ["C", 0.1667, 0.6667, 0.375], ["C", 0.3333, 0.0, 0.375], ["C", 0.1667, 0.1667, 0.375], ["C", 0.3333, 0.5, 0.375], ["C", 0.5, 0.8333, 0.375], ["C", 0.5, 0.3333, 0.375], ["C", 0.6667, 0.6667, 0.375], ["C", 0.8333, 0.0, 0.375], ["C", 0.6667, 0.1667, 0.375], ["C", 0.8333, 0.5, 0.375], ["C", 0.0, 0.8333, 0.375], ["C", 0.0, 0.3333, 0.375], ["H", 0.1667, 0.6667, 0.3509], ["H", 0.3333, 0.0, 0.3509], ["H", 0.1667, 0.1667, 0.3509], ["H", 0.3333, 0.5, 0.3509], ["H", 0.5, 0.8333, 0.3509], ["H", 0.5, 0.3333, 0.3509], ["H", 0.6667, 0.6667, 0.3509], ["H", 0.8333, 0.0, 0.3509], ["H", 0.6667, 0.1667, 0.3509], ["H", 0.8333, 0.5, 0.3509], ["H", 0.0, 0.8333, 0.3509], ["H", 0.0, 0.3333, 0.3509], ["Si", 0.9957, 0.5009, 0.0007], ["Si", 0.161, 0.8335, 1.0], ["Si", 0.9972, 0.0018, 0.0004], ["Si", 0.1637, 0.3334, 0.0002], ["Si", 0.3258, 0.6685, 1.0], ["Si", 0.3348, 0.1704, 0.9994], ["Si", 0.4962, 0.4996, 0.9999], ["Si", 0.6566, 0.8269, 0.9996], ["Si", 0.4993, 0.9978, 0.9987], ["Si", 0.6645, 0.3338, 0.9992], ["Si", 0.8276, 0.6684, 0.001], ["Si", 0.8318, 0.1703, 0.0], ["C", 0.1611, 0.667, 0.0145], ["C", 0.3315, 0.9999, 0.0127], ["C", 0.165, 0.1667, 0.0142], ["C", 0.3296, 0.5017, 0.0134], ["C", 0.4948, 0.8313, 0.0146], ["C", 0.5001, 0.3353, 0.0143], ["C", 0.6617, 0.6659, 0.0149], ["C", 0.8277, 0.9993, 0.0127], ["C", 0.6644, 0.1669, 0.0135], ["C", 0.8301, 0.5015, 0.014], ["C", 0.9965, 0.8356, 0.0143], ["C", 0.9972, 0.335, 0.0147], ["Si", 0.1659, 0.6667, 0.0567], ["Si", 0.3332, 0.0, 0.0558], ["Si", 0.1666, 0.1665, 0.0564], ["Si", 0.3329, 0.5005, 0.0561], ["Si", 0.4991, 0.8329, 0.0565], ["Si", 0.5003, 0.3337, 0.0564], ["Si", 0.6655, 0.6664, 0.0567], ["Si", 0.8321, 0.9999, 0.0561], ["Si", 0.6662, 0.1666, 0.0561], ["Si", 0.8326, 0.5001, 0.0565], ["Si", 0.9997, 0.834, 0.0567], ["Si", 0.9995, 0.3337, 0.0567], ["C", 0.1667, 0.5, 0.0705], ["C", 0.3333, 0.8333, 0.0705], ["C", 0.1667, 1.0, 0.0705], ["C", 0.3333, 0.3333, 0.0705], ["C", 0.5, 0.6667, 0.0705], ["C", 0.5, 0.1667, 0.0705], ["C", 0.6667, 0.5, 0.0705], ["C", 0.8333, 0.8333, 0.0705], ["C", 0.6667, 1.0, 0.0705], ["C", 0.8333, 0.3333, 0.0705], ["C", 0.0, 0.6667, 0.0705], ["C", 0.0, 0.1667, 0.0705], ["Si", 0.1667, 0.5, 0.1131], ["Si", 0.3333, 0.8333, 0.1131], ["Si", 0.1667, 1.0, 0.1131], ["Si", 0.3333, 0.3333, 0.1131], ["Si", 0.5, 0.6667, 0.1131], ["Si", 0.5, 0.1667, 0.1131], ["Si", 0.6667, 0.5, 0.1131], ["Si", 0.8333, 0.8333, 0.1131], ["Si", 0.6667, 1.0, 0.1131], ["Si", 0.8333, 0.3333, 0.1131], ["Si", 0.0, 0.6667, 0.1131], ["Si", 0.0, 0.1667, 0.1131], ["C", 0.1667, 0.6667, 0.1272], ["C", 0.3333, 0.0, 0.1272], ["C", 0.1667, 0.1667, 0.1272], ["C", 0.3333, 0.5, 0.1272], ["C", 0.5, 0.8333, 0.1272], ["C", 0.5, 0.3333, 0.1272], ["C", 0.6667, 0.6667, 0.1272], ["C", 0.8333, 0.0, 0.1272], ["C", 0.6667, 0.1667, 0.1272], ["C", 0.8333, 0.5, 0.1272], ["C", 0.0, 0.8333, 0.1272], ["C", 0.0, 0.3333, 0.1272], ["Si", 0.1667, 0.6667, 0.1696], ["Si", 0.3333, 0.0, 0.1696], ["Si", 0.1667, 0.1667, 0.1696], ["Si", 0.3333, 0.5, 0.1696], ["Si", 0.5, 0.8333, 0.1696], ["Si", 0.5, 0.3333, 0.1696], ["Si", 0.6667, 0.6667, 0.1696], ["Si", 0.8333, 0.0, 0.1696], ["Si", 0.6667, 0.1667, 0.1696], ["Si", 0.8333, 0.5, 0.1696], ["Si", 0.0, 0.8333, 0.1696], ["Si", 0.0, 0.3333, 0.1696], ["C", 1.0, 0.5, 0.1836], ["C", 0.1667, 0.8333, 0.1836], ["C", 0.0, 0.0, 0.1836], ["C", 0.1667, 0.3333, 0.1836], ["C", 0.3333, 0.6667, 0.1836], ["C", 0.3333, 0.1667, 0.1836], ["C", 0.5, 0.5, 0.1836], ["C", 0.6667, 0.8333, 0.1836], ["C", 0.5, 1.0, 0.1836], ["C", 0.6667, 0.3333, 0.1836], ["C", 0.8333, 0.6667, 0.1836], ["C", 0.8333, 0.1667, 0.1836], ["Si", 1.0, 0.5, 0.2261], ["Si", 0.1667, 0.8333, 0.2261], ["Si", 0.0, 0.0, 0.2261], ["Si", 0.1667, 0.3333, 0.2261], ["Si", 0.3333, 0.6667, 0.2261], ["Si", 0.3333, 0.1667, 0.2261], ["Si", 0.5, 0.5, 0.2261], ["Si", 0.6667, 0.8333, 0.2261], ["Si", 0.5, 1.0, 0.2261], ["Si", 0.6667, 0.3333, 0.2261], ["Si", 0.8333, 0.6667, 0.2261], ["Si", 0.8333, 0.1667, 0.2261], ["C", 0.1667, 0.6667, 0.2403], ["C", 0.3333, 0.0, 0.2403], ["C", 0.1667, 0.1667, 0.2403], ["C", 0.3333, 0.5, 0.2403], ["C", 0.5, 0.8333, 0.2403], ["C", 0.5, 0.3333, 0.2403], ["C", 0.6667, 0.6667, 0.2403], ["C", 0.8333, 0.0, 0.2403], ["C", 0.6667, 0.1667, 0.2403], ["C", 0.8333, 0.5, 0.2403], ["C", 0.0, 0.8333, 0.2403], ["C", 0.0, 0.3333, 0.2403], ["H", 0.1667, 0.6667, 0.2643], ["H", 0.3333, 0.0, 0.2643], ["H", 0.1667, 0.1667, 0.2643], ["H", 0.3333, 0.5, 0.2643], ["H", 0.5, 0.8333, 0.2643], ["H", 0.5, 0.3333, 0.2643], ["H", 0.6667, 0.6667, 0.2643], ["H", 0.8333, 0.0, 0.2643], ["H", 0.6667, 0.1667, 0.2643], ["H", 0.8333, 0.5, 0.2643], ["H", 0.0, 0.8333, 0.2643], ["H", 0.0, 0.3333, 0.2643], ["O", 0.7681, 0.9814, 0.8717], ["Ti", 0.8592, 0.5055, 0.6829], ["Ti", 0.7167, 0.7997, 0.8739], ["Ti", 0.1664, 0.7212, 0.8298], ["Al", 0.1722, 0.1654, 0.6766], ["O", 0.5134, 0.0354, 0.6507], ["O", 0.5382, 0.8158, 0.7409], ["O", 0.9909, 0.5007, 0.9628], ["O", 0.7939, 0.8484, 0.7906], ["O", 0.7173, 0.5339, 0.8034], ["O", 0.2153, 0.344, 0.652], ["Al", 0.4815, 0.6199, 0.7394], ["O", 0.9484, 0.1456, 0.8102], ["O", 0.6177, 0.9931, 0.8015], ["Ti", 0.8431, 0.2701, 0.7415], ["Al", 0.1334, 0.6652, 0.9419], ["Al", 0.7255, 0.9325, 0.7265], ["O", 0.4984, 0.1154, 0.7011], ["O", 0.3101, 0.495, 0.8742], ["Ti", 0.1347, 0.2221, 0.8196], ["O", 0.6684, 0.0219, 0.7019], ["O", 0.6264, 0.7997, 0.963], ["O", 0.3248, 0.8389, 0.6972], ["O", 0.3815, 0.8439, 0.9116], ["O", 0.2407, 0.0625, 0.7012], ["Al", 0.6781, 0.1666, 0.6757], ["O", 0.0135, 0.5382, 0.653], ["O", 0.3109, 0.6863, 0.963], ["O", 0.1638, 0.5783, 0.9104], ["O", 0.317, 0.9017, 0.8062], ["O", 0.0069, 0.7047, 0.9163], ["Ti", 0.4809, 0.0334, 0.8959], ["O", 0.8169, 0.3262, 0.7023], ["Al", 0.153, 0.3196, 0.8856], ["O", 0.0261, 0.3582, 0.8668], ["O", 0.7596, 0.216, 0.8473], ["O", 0.9883, 0.196, 0.9085], ["O", 0.0484, 0.7993, 0.8101], ["O", 0.1933, 0.8331, 0.6519], ["O", 0.8611, 0.784, 0.8533], ["Al", 0.0122, 0.4961, 0.8851], ["O", 0.4825, 0.0185, 0.8573], ["Ti", 0.6671, 0.6716, 0.6763], ["Al", 0.0958, 0.7475, 0.7421], ["Al", 0.6085, 0.6346, 0.9349], ["O", 0.8116, 0.075, 0.7533], ["O", 0.0322, 0.3888, 0.7507], ["O", 0.8548, 0.1927, 0.9623], ["O", 0.608, 0.5812, 0.7546], ["Ti", 0.5953, 0.3536, 0.7798], ["O", 0.8201, 0.6839, 0.9646], ["O", 0.0566, 0.9609, 0.9069], ["Ti", 0.8274, 0.1864, 0.8808], ["Ti", 0.376, 0.5888, 0.8364], ["O", 0.7373, 0.5512, 0.7028], ["O", 0.6766, 0.8132, 0.6524], ["O", 0.6983, 0.3397, 0.654], ["Al", 0.3401, 0.5202, 0.6712], ["O", 0.0317, 0.6521, 0.7046], ["O", 0.5037, 0.7041, 0.9144], ["O", 0.2207, 0.7037, 0.7583], ["O", 0.1093, 0.5689, 0.8087], ["Al", 0.1657, 0.4019, 0.7238], ["Ti", 0.3394, 0.0094, 0.675], ["Al", 0.4878, 0.9388, 0.717], ["Ti", 0.8485, 0.718, 0.7998], ["O", 0.7785, 0.7648, 0.9139], ["O", 0.3941, 0.1472, 0.9029], ["O", 0.3044, 0.4998, 0.7505], ["O", 0.3217, 0.1572, 0.651], ["O", 0.681, 0.3333, 0.9627], ["O", 0.5455, 0.2253, 0.8085], ["O", 0.8146, 0.1656, 0.6525], ["Al", 0.2165, 0.0992, 0.8872], ["O", 0.324, 0.6591, 0.6503], ["O", 0.0286, 0.0345, 0.6538], ["O", 0.1641, 0.1915, 0.8599], ["O", 0.2066, 0.5294, 0.6952], ["O", 0.1851, 0.9403, 0.7534], ["O", 0.2011, 0.1193, 0.8017], ["Al", 0.4826, 0.8222, 0.9434], ["O", 0.9166, 0.6984, 0.7574], ["O", 0.3123, 0.7111, 0.8542], ["O", 0.6668, 0.1167, 0.9081], ["O", 0.1496, 0.3194, 0.9643], ["Al", 0.1843, 0.6735, 0.678], ["O", 0.743, 0.3255, 0.7628], ["Ti", 0.425, 0.3113, 0.9292], ["O", 0.8621, 0.3779, 0.9065], ["Al", 0.3516, 0.0932, 0.7356], ["O", 0.1506, 0.2516, 0.7075], ["O", 0.1344, 0.8126, 0.9634], ["O", 0.7698, 0.8046, 0.7128], ["Al", 0.7681, 0.6614, 0.7349], ["O", 0.0257, 0.638, 0.8615], ["Al", 0.1918, 0.9587, 0.7929], ["Ti", 0.432, 0.8655, 0.7809], ["O", 0.5097, 0.9808, 0.9629], ["O", 0.2505, 0.4221, 0.8113], ["O", 0.5025, 0.5236, 0.6508], ["Al", 0.3406, 0.6655, 0.8932], ["O", 0.8124, 0.6464, 0.6524], ["O", 0.5633, 0.6871, 0.8482], ["O", 0.4881, 0.6017, 0.6992], ["O", 0.3518, 0.1899, 0.9636], ["Al", 0.7943, 0.0133, 0.7924], ["Al", 0.214, 0.5494, 0.7786], ["Al", 0.8263, 0.3359, 0.9439], ["O", 0.5656, 0.4726, 0.9134], ["Al", 0.5979, 0.1156, 0.8277], ["O", 0.3932, 0.6876, 0.7968], ["Al", 0.0093, 0.173, 0.9456], ["Ti", 0.0161, 0.8019, 0.8764], ["O", 0.4447, 0.2598, 0.7541], ["Ti", 0.9519, 0.822, 0.9364], ["O", 0.9909, 0.0064, 0.9625], ["O", 0.4481, 0.9975, 0.751], ["O", 0.4972, 0.5005, 0.9634], ["O", 0.186, 0.937, 0.8636], ["O", 0.2535, 0.2683, 0.9116]]}, "structure_after_r2scan": {"lattice_angstrom": [[9.228, 5.328, 0.0], [-9.228, 5.328, 0.0], [0.0, 0.0, 44.542]], "sites_fractional": [["Si", 0.0035, 0.5039, 0.6155], ["Si", 0.1699, 0.832, 0.6149], ["Si", 0.0053, 0.0056, 0.6175], ["Si", 0.1745, 0.334, 0.615], ["Si", 0.3339, 0.6669, 0.6138], ["Si", 0.3334, 0.1663, 0.6141], ["Si", 0.5019, 0.5026, 0.6137], ["Si", 0.6714, 0.8327, 0.6157], ["Si", 0.5053, 0.0064, 0.6147], ["Si", 0.6726, 0.3342, 0.6159], ["Si", 0.8323, 0.6636, 0.6151], ["Si", 0.8328, 0.1656, 0.6168], ["C", 0.1684, 0.6672, 0.6002], ["C", 0.3352, 0.0002, 0.6008], ["C", 0.1688, 0.1672, 0.6003], ["C", 0.336, 0.502, 0.5999], ["C", 0.5038, 0.836, 0.6025], ["C", 0.5034, 0.3342, 0.6023], ["C", 0.6692, 0.6672, 0.6003], ["C", 0.8365, 0.0006, 0.6024], ["C", 0.6701, 0.1692, 0.6004], ["C", 0.8361, 0.5004, 0.601], ["C", 0.0014, 0.834, 0.6033], ["C", 0.0037, 0.3345, 0.6033], ["Si", 0.1665, 0.6664, 0.5583], ["Si", 0.3335, 0.9999, 0.5586], ["Si", 0.1665, 0.1665, 0.5586], ["Si", 0.3334, 0.5, 0.5582], ["Si", 0.5011, 0.8341, 0.5591], ["Si", 0.5007, 0.3333, 0.559], ["Si", 0.6673, 0.667, 0.5584], ["Si", 0.834, 0.0, 0.5595], ["Si", 0.6673, 0.1672, 0.5586], ["Si", 0.8337, 0.4997, 0.5588], ["Si", 1.0, 0.8336, 0.5596], ["Si", 0.0005, 0.3334, 0.5596], ["C", 0.1667, 0.5, 0.5447], ["C", 0.3333, 0.8333, 0.5447], ["C", 0.1667, 1.0, 0.5447], ["C", 0.3333, 0.3333, 0.5447], ["C", 0.5, 0.6667, 0.5447], ["C", 0.5, 0.1667, 0.5447], ["C", 0.6667, 0.5, 0.5447], ["C", 0.8333, 0.8333, 0.5447], ["C", 0.6667, 1.0, 0.5447], ["C", 0.8333, 0.3333, 0.5447], ["C", 0.0, 0.6667, 0.5447], ["C", 0.0, 0.1667, 0.5447], ["Si", 0.1667, 0.5, 0.5022], ["Si", 0.3333, 0.8333, 0.5022], ["Si", 0.1667, 1.0, 0.5022], ["Si", 0.3333, 0.3333, 0.5022], ["Si", 0.5, 0.6667, 0.5022], ["Si", 0.5, 0.1667, 0.5022], ["Si", 0.6667, 0.5, 0.5022], ["Si", 0.8333, 0.8333, 0.5022], ["Si", 0.6667, 1.0, 0.5022], ["Si", 0.8333, 0.3333, 0.5022], ["Si", 0.0, 0.6667, 0.5022], ["Si", 0.0, 0.1667, 0.5022], ["C", 0.1667, 0.6667, 0.488], ["C", 0.3333, 0.0, 0.488], ["C", 0.1667, 0.1667, 0.488], ["C", 0.3333, 0.5, 0.488], ["C", 0.5, 0.8333, 0.488], ["C", 0.5, 0.3333, 0.488], ["C", 0.6667, 0.6667, 0.488], ["C", 0.8333, 0.0, 0.488], ["C", 0.6667, 0.1667, 0.488], ["C", 0.8333, 0.5, 0.488], ["C", 0.0, 0.8333, 0.488], ["C", 0.0, 0.3333, 0.488], ["Si", 0.1667, 0.6667, 0.4456], ["Si", 0.3333, 0.0, 0.4456], ["Si", 0.1667, 0.1667, 0.4456], ["Si", 0.3333, 0.5, 0.4456], ["Si", 0.5, 0.8333, 0.4456], ["Si", 0.5, 0.3333, 0.4456], ["Si", 0.6667, 0.6667, 0.4456], ["Si", 0.8333, 0.0, 0.4456], ["Si", 0.6667, 0.1667, 0.4456], ["Si", 0.8333, 0.5, 0.4456], ["Si", 0.0, 0.8333, 0.4456], ["Si", 0.0, 0.3333, 0.4456], ["C", 1.0, 0.5, 0.4316], ["C", 0.1667, 0.8333, 0.4316], ["C", 0.0, 0.0, 0.4316], ["C", 0.1667, 0.3333, 0.4316], ["C", 0.3333, 0.6667, 0.4316], ["C", 0.3333, 0.1667, 0.4316], ["C", 0.5, 0.5, 0.4316], ["C", 0.6667, 0.8333, 0.4316], ["C", 0.5, 1.0, 0.4316], ["C", 0.6667, 0.3333, 0.4316], ["C", 0.8333, 0.6667, 0.4316], ["C", 0.8333, 0.1667, 0.4316], ["Si", 1.0, 0.5, 0.3891], ["Si", 0.1667, 0.8333, 0.3891], ["Si", 0.0, 0.0, 0.3891], ["Si", 0.1667, 0.3333, 0.3891], ["Si", 0.3333, 0.6667, 0.3891], ["Si", 0.3333, 0.1667, 0.3891], ["Si", 0.5, 0.5, 0.3891], ["Si", 0.6667, 0.8333, 0.3891], ["Si", 0.5, 1.0, 0.3891], ["Si", 0.6667, 0.3333, 0.3891], ["Si", 0.8333, 0.6667, 0.3891], ["Si", 0.8333, 0.1667, 0.3891], ["C", 0.1667, 0.6667, 0.375], ["C", 0.3333, 0.0, 0.375], ["C", 0.1667, 0.1667, 0.375], ["C", 0.3333, 0.5, 0.375], ["C", 0.5, 0.8333, 0.375], ["C", 0.5, 0.3333, 0.375], ["C", 0.6667, 0.6667, 0.375], ["C", 0.8333, 0.0, 0.375], ["C", 0.6667, 0.1667, 0.375], ["C", 0.8333, 0.5, 0.375], ["C", 0.0, 0.8333, 0.375], ["C", 0.0, 0.3333, 0.375], ["H", 0.1667, 0.6667, 0.3509], ["H", 0.3333, 0.0, 0.3509], ["H", 0.1667, 0.1667, 0.3509], ["H", 0.3333, 0.5, 0.3509], ["H", 0.5, 0.8333, 0.3509], ["H", 0.5, 0.3333, 0.3509], ["H", 0.6667, 0.6667, 0.3509], ["H", 0.8333, 0.0, 0.3509], ["H", 0.6667, 0.1667, 0.3509], ["H", 0.8333, 0.5, 0.3509], ["H", 0.0, 0.8333, 0.3509], ["H", 0.0, 0.3333, 0.3509], ["Si", 0.9968, 0.4992, 0.001], ["Si", 0.1612, 0.8315, 0.0002], ["Si", 0.9979, 0.9997, 0.0006], ["Si", 0.1639, 0.3313, 0.0002], ["Si", 0.3271, 0.6668, 0.0003], ["Si", 0.3356, 0.1687, 0.9993], ["Si", 0.4966, 0.4974, 0.9999], ["Si", 0.6581, 0.8258, 0.0], ["Si", 0.4999, 0.9959, 0.9985], ["Si", 0.6651, 0.3318, 0.9992], ["Si", 0.8267, 0.6659, 0.0007], ["Si", 0.8321, 0.1682, 0.0003], ["C", 0.162, 0.6656, 0.0145], ["C", 0.3319, 0.9981, 0.0125], ["C", 0.1659, 0.165, 0.0141], ["C", 0.33, 0.4999, 0.0132], ["C", 0.4958, 0.83, 0.0146], ["C", 0.5006, 0.3336, 0.0141], ["C", 0.662, 0.664, 0.0149], ["C", 0.8287, 0.998, 0.0128], ["C", 0.6644, 0.165, 0.0134], ["C", 0.8306, 0.5001, 0.0138], ["C", 0.9962, 0.833, 0.0141], ["C", 0.9979, 0.3334, 0.0147], ["Si", 0.1659, 0.6664, 0.0567], ["Si", 0.3333, 0.9996, 0.0557], ["Si", 0.1668, 0.1662, 0.0564], ["Si", 0.3329, 0.5001, 0.0561], ["Si", 0.4992, 0.8325, 0.0565], ["Si", 0.5005, 0.3335, 0.0563], ["Si", 0.6655, 0.6659, 0.0567], ["Si", 0.8321, 0.9996, 0.0562], ["Si", 0.6661, 0.1662, 0.0561], ["Si", 0.8325, 0.4999, 0.0564], ["Si", 0.9995, 0.8335, 0.0566], ["Si", 0.9996, 0.3335, 0.0567], ["C", 0.1667, 0.5, 0.0705], ["C", 0.3333, 0.8333, 0.0705], ["C", 0.1667, 1.0, 0.0705], ["C", 0.3333, 0.3333, 0.0705], ["C", 0.5, 0.6667, 0.0705], ["C", 0.5, 0.1667, 0.0705], ["C", 0.6667, 0.5, 0.0705], ["C", 0.8333, 0.8333, 0.0705], ["C", 0.6667, 1.0, 0.0705], ["C", 0.8333, 0.3333, 0.0705], ["C", 0.0, 0.6667, 0.0705], ["C", 0.0, 0.1667, 0.0705], ["Si", 0.1667, 0.5, 0.1131], ["Si", 0.3333, 0.8333, 0.1131], ["Si", 0.1667, 1.0, 0.1131], ["Si", 0.3333, 0.3333, 0.1131], ["Si", 0.5, 0.6667, 0.1131], ["Si", 0.5, 0.1667, 0.1131], ["Si", 0.6667, 0.5, 0.1131], ["Si", 0.8333, 0.8333, 0.1131], ["Si", 0.6667, 1.0, 0.1131], ["Si", 0.8333, 0.3333, 0.1131], ["Si", 0.0, 0.6667, 0.1131], ["Si", 0.0, 0.1667, 0.1131], ["C", 0.1667, 0.6667, 0.1272], ["C", 0.3333, 0.0, 0.1272], ["C", 0.1667, 0.1667, 0.1272], ["C", 0.3333, 0.5, 0.1272], ["C", 0.5, 0.8333, 0.1272], ["C", 0.5, 0.3333, 0.1272], ["C", 0.6667, 0.6667, 0.1272], ["C", 0.8333, 0.0, 0.1272], ["C", 0.6667, 0.1667, 0.1272], ["C", 0.8333, 0.5, 0.1272], ["C", 0.0, 0.8333, 0.1272], ["C", 0.0, 0.3333, 0.1272], ["Si", 0.1667, 0.6667, 0.1696], ["Si", 0.3333, 0.0, 0.1696], ["Si", 0.1667, 0.1667, 0.1696], ["Si", 0.3333, 0.5, 0.1696], ["Si", 0.5, 0.8333, 0.1696], ["Si", 0.5, 0.3333, 0.1696], ["Si", 0.6667, 0.6667, 0.1696], ["Si", 0.8333, 0.0, 0.1696], ["Si", 0.6667, 0.1667, 0.1696], ["Si", 0.8333, 0.5, 0.1696], ["Si", 0.0, 0.8333, 0.1696], ["Si", 0.0, 0.3333, 0.1696], ["C", 1.0, 0.5, 0.1836], ["C", 0.1667, 0.8333, 0.1836], ["C", 0.0, 0.0, 0.1836], ["C", 0.1667, 0.3333, 0.1836], ["C", 0.3333, 0.6667, 0.1836], ["C", 0.3333, 0.1667, 0.1836], ["C", 0.5, 0.5, 0.1836], ["C", 0.6667, 0.8333, 0.1836], ["C", 0.5, 1.0, 0.1836], ["C", 0.6667, 0.3333, 0.1836], ["C", 0.8333, 0.6667, 0.1836], ["C", 0.8333, 0.1667, 0.1836], ["Si", 1.0, 0.5, 0.2261], ["Si", 0.1667, 0.8333, 0.2261], ["Si", 0.0, 0.0, 0.2261], ["Si", 0.1667, 0.3333, 0.2261], ["Si", 0.3333, 0.6667, 0.2261], ["Si", 0.3333, 0.1667, 0.2261], ["Si", 0.5, 0.5, 0.2261], ["Si", 0.6667, 0.8333, 0.2261], ["Si", 0.5, 1.0, 0.2261], ["Si", 0.6667, 0.3333, 0.2261], ["Si", 0.8333, 0.6667, 0.2261], ["Si", 0.8333, 0.1667, 0.2261], ["C", 0.1667, 0.6667, 0.2403], ["C", 0.3333, 0.0, 0.2403], ["C", 0.1667, 0.1667, 0.2403], ["C", 0.3333, 0.5, 0.2403], ["C", 0.5, 0.8333, 0.2403], ["C", 0.5, 0.3333, 0.2403], ["C", 0.6667, 0.6667, 0.2403], ["C", 0.8333, 0.0, 0.2403], ["C", 0.6667, 0.1667, 0.2403], ["C", 0.8333, 0.5, 0.2403], ["C", 0.0, 0.8333, 0.2403], ["C", 0.0, 0.3333, 0.2403], ["H", 0.1667, 0.6667, 0.2643], ["H", 0.3333, 0.0, 0.2643], ["H", 0.1667, 0.1667, 0.2643], ["H", 0.3333, 0.5, 0.2643], ["H", 0.5, 0.8333, 0.2643], ["H", 0.5, 0.3333, 0.2643], ["H", 0.6667, 0.6667, 0.2643], ["H", 0.8333, 0.0, 0.2643], ["H", 0.6667, 0.1667, 0.2643], ["H", 0.8333, 0.5, 0.2643], ["H", 0.0, 0.8333, 0.2643], ["H", 0.0, 0.3333, 0.2643], ["O", 0.7816, 0.9768, 0.8705], ["Ti", 0.8491, 0.5, 0.6814], ["Ti", 0.7302, 0.7943, 0.8737], ["Ti", 0.1783, 0.7035, 0.8305], ["Al", 0.1722, 0.1598, 0.6753], ["O", 0.5106, 0.0334, 0.6515], ["O", 0.5321, 0.8058, 0.7402], ["O", 0.9944, 0.4989, 0.963], ["O", 0.8043, 0.8437, 0.7932], ["O", 0.7225, 0.5259, 0.8024], ["O", 0.2107, 0.3376, 0.6513], ["Al", 0.4712, 0.607, 0.7393], ["O", 0.9766, 0.1501, 0.8084], ["O", 0.6417, 0.9988, 0.8036], ["Ti", 0.8168, 0.2409, 0.738], ["Al", 0.1399, 0.6605, 0.9423], ["Al", 0.7192, 0.9219, 0.7265], ["O", 0.481, 0.1002, 0.7036], ["O", 0.3207, 0.4902, 0.8755], ["Ti", 0.1593, 0.2101, 0.82], ["O", 0.6695, 0.0295, 0.7048], ["O", 0.6307, 0.7982, 0.9633], ["O", 0.3202, 0.8286, 0.6972], ["O", 0.3874, 0.8388, 0.9116], ["O", 0.2292, 0.0486, 0.7007], ["Al", 0.6764, 0.1653, 0.6745], ["O", 0.0085, 0.5317, 0.6525], ["O", 0.3137, 0.6849, 0.9631], ["O", 0.1716, 0.5742, 0.9108], ["O", 0.3253, 0.8837, 0.8066], ["O", 0.014, 0.6975, 0.9163], ["Ti", 0.4897, 0.0278, 0.8961], ["O", 0.8009, 0.319, 0.7002], ["Al", 0.1636, 0.3123, 0.8861], ["O", 0.0381, 0.3524, 0.8678], ["O", 0.7785, 0.2212, 0.8484], ["O", 0.9966, 0.1875, 0.9088], ["O", 0.0557, 0.7763, 0.8095], ["O", 0.1893, 0.8261, 0.6518], ["O", 0.874, 0.7751, 0.8536], ["Al", 0.0202, 0.4878, 0.8859], ["O", 0.4958, 0.0149, 0.8574], ["Ti", 0.6592, 0.6621, 0.6761], ["Al", 0.0831, 0.7386, 0.7401], ["Al", 0.6222, 0.6365, 0.9362], ["O", 0.8097, 0.0567, 0.7537], ["O", 0.0023, 0.3535, 0.7447], ["O", 0.8557, 0.1901, 0.9624], ["O", 0.5988, 0.5726, 0.7549], ["Ti", 0.5932, 0.3417, 0.7803], ["O", 0.8158, 0.6791, 0.9638], ["O", 0.0673, 0.9546, 0.9074], ["Ti", 0.8383, 0.1782, 0.8818], ["Ti", 0.3882, 0.5743, 0.8373], ["O", 0.7277, 0.5441, 0.7026], ["O", 0.6743, 0.8086, 0.6526], ["O", 0.6918, 0.3344, 0.653], ["Al", 0.3315, 0.5093, 0.6714], ["O", 0.0229, 0.6471, 0.7029], ["O", 0.5122, 0.7012, 0.915], ["O", 0.1919, 0.6823, 0.7565], ["O", 0.132, 0.545, 0.8109], ["Al", 0.1546, 0.3894, 0.723], ["Ti", 0.3294, 0.998, 0.675], ["Al", 0.4806, 0.9306, 0.7181], ["Ti", 0.8556, 0.7092, 0.8007], ["O", 0.7893, 0.7654, 0.9138], ["O", 0.4078, 0.1456, 0.9031], ["O", 0.2909, 0.4879, 0.7508], ["O", 0.3191, 0.1518, 0.6512], ["O", 0.6832, 0.3313, 0.9625], ["O", 0.554, 0.2173, 0.8094], ["O", 0.8107, 0.1579, 0.6523], ["Al", 0.2292, 0.0937, 0.8884], ["O", 0.3176, 0.6499, 0.6504], ["O", 0.0253, 0.0294, 0.6534], ["O", 0.1711, 0.1797, 0.861], ["O", 0.1971, 0.5194, 0.695], ["O", 0.1859, 0.9298, 0.7526], ["O", 0.2139, 0.0958, 0.8036], ["Al", 0.4879, 0.8192, 0.9438], ["O", 0.9106, 0.695, 0.7566], ["O", 0.3254, 0.7053, 0.8546], ["O", 0.6749, 0.1047, 0.9079], ["O", 0.1495, 0.3155, 0.9642], ["Al", 0.1772, 0.6637, 0.6777], ["O", 0.7314, 0.3092, 0.7611], ["Ti", 0.4382, 0.3124, 0.93], ["O", 0.8694, 0.3702, 0.9071], ["Al", 0.348, 0.0853, 0.7353], ["O", 0.169, 0.2544, 0.7064], ["O", 0.1328, 0.8075, 0.9633], ["O", 0.7606, 0.7943, 0.7124], ["Al", 0.7579, 0.6513, 0.7352], ["O", 0.0365, 0.6286, 0.8616], ["Al", 0.199, 0.9357, 0.7923], ["Ti", 0.4647, 0.8747, 0.7836], ["O", 0.5121, 0.978, 0.9627], ["O", 0.3029, 0.4052, 0.8158], ["O", 0.4974, 0.5176, 0.6507], ["Al", 0.3498, 0.6605, 0.8938], ["O", 0.8059, 0.6379, 0.6521], ["O", 0.5767, 0.6791, 0.8487], ["O", 0.4784, 0.5908, 0.6993], ["O", 0.354, 0.1859, 0.9635], ["Al", 0.8178, 0.0148, 0.7927], ["Al", 0.2267, 0.5676, 0.7768], ["Al", 0.8322, 0.3368, 0.9447], ["O", 0.5792, 0.4738, 0.9143], ["Al", 0.6174, 0.1204, 0.8296], ["O", 0.4042, 0.6847, 0.7947], ["Al", 0.0085, 0.1682, 0.9465], ["Ti", 0.0288, 0.795, 0.8771], ["O", 0.4397, 0.2481, 0.7552], ["Ti", 0.9631, 0.8197, 0.9372], ["O", 0.9923, 0.0021, 0.9626], ["O", 0.4511, 0.9877, 0.7535], ["O", 0.4999, 0.4971, 0.9632], ["O", 0.1986, 0.9309, 0.8647], ["O", 0.2659, 0.2645, 0.9118]]}, "definitions": "The barrier for holes is the channel's valence edge less the insulator's, and that for electrons is the insulator's conduction edge less the channel's. By our own rule, the glass's valence edge passes over one filled level for every 20 anions, which in oxides usually puts it 0.2 to 0.7 eV under the highest, and with nitrogen can put it further. Its conduction edge passes over up to as many empty levels that are spread over fewer than ten atoms.", "run_times": ["r²SCAN and HSE06 on the channel's crystal (8 atoms): 8 s on 16 vCPUs (Intel Xeon).", "melt, quench and vibrations of the glass with PET-MAD, 6 runs (116 atoms): 2,642 to 3,675 s each on 4 vCPUs (AMD EPYC).", "r²SCAN relaxation of the glass in the DFT code, 6 runs (116 atoms): 158 to 396 s each on 16 vCPUs (AMD EPYC, Intel Xeon).", "levels of the glass in the DFT code, once with HSE06 and twice with dielectric-dependent PBE0, 6 runs (116 atoms): 231 to 496 s each on 16 vCPUs (AMD EPYC, Intel Xeon).", "melt and quench of the insulator on the channel with PET-MAD, 10 runs (288 atoms): 1,000 to 1,535 s each on 16 vCPUs (AMD EPYC, Intel Xeon).", "r²SCAN relaxation of the stack in the DFT code, 10 runs (384 atoms): 175 to 485 s each on 16 vCPUs (AMD EPYC, Intel Xeon)."]}